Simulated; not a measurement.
{"material": "WN on β-Ga₂O₃(100)", "family": "contacts to zinc oxide and gallium oxide", "design": {"semiconductor": "beta-Ga2O3", "face": "(100)", "contact": "WN"}, "name": "WN on β-Ga₂O₃(100)", "semiconductor": "beta-Ga2O3", "semiconductor_face": "(100)", "contact": "WN", "contact_structure": "WC type", "contact_space_group": "P-6m2", "spin": "none, so any magnetic order is left out", "terminating_element": null, "segregated_element": null, "method": "Periodic cells of alternating semiconductor and contact, each with two interfaces and its own orientation of the contact, which takes the strain. The learned potential PET-MAD chose each cell's endings and arrangement. The DFT code then relaxed all but the semiconductor's middle in r²SCAN (PAW, 480 eV). A barrier joins r²SCAN's Fermi level to the bulk's HSE06 band edges through the electrostatic potential in that middle. It and the interface energy are means of the cell's two interfaces. The interface energy is against the bulk semiconductor and the strained contact, whose strain energy is the learned potential's, at the chemical potentials given, which are in the middle of any range that is left free, and against the pure element for any added atoms. That with no reservoir has each cell at the potentials that favour it least, of those that the two crystals allow. A relaxation has settled once its forces are under 0.12 eV/Å and the next step promises under 0.03 eV, or once they are under 0.35 eV/Å and two steps have gained under 0.03 eV.", "check_against_measurements": {"summary": "This method failed its comparison with measurements on such contacts. Against published electron barriers of 28 contacts on ZnO and β-Ga₂O₃, it was 0.57 eV off (root mean square), and 0.28 eV too low on average. The difference between two contacts was 0.75 eV off, which is worse than the 0.25 eV of predicting none, as it makes barriers vary with the metal far more than measured ones do. Compounds and interface energies are unchecked. That comparison came before the search was made to favour stoichiometric faces, and a rerun of most of its cases was still worse than predicting none. The calculated gaps of ZnO and β-Ga₂O₃ are only 2.50 and 4.19 eV, against a measured 3.35 (as quoted in Allen's thesis, University of Canterbury, 2008) and 4.88 (as quoted by Mock et al., Physical Review B 96, 245205, 2017), so hole barriers are probably too low. So these values are this method's, and aren't known to be a real contact's.", "properties": {}}, "notes": ["every interface is clean and at 0 K; the search lets the outer 3 to 4 Å of each crystal mix, which for a reactive metal can take up most or all of the contact, as that may be only 11 Å thick", "the search is short and can miss the lowest arrangement, and the barriers have no image lowering or band bending", "the k-mesh is shifted to leave out the zone's centre, so states at a band's very edge aren't sampled; a negative barrier means that the Fermi level lies in the band, and its size is rough", "in choosing the cells, any more or less O than a stoichiometric face has was priced at whichever end of the semiconductor's range of chemical potentials favours it least"], "caution": "Some of these results are doubtful; see the notes after them.", "electron_barrier_eV": -0.01, "hole_barrier_eV": 4.19, "hse06_band_gap_eV": 4.19, "interface_energy_J_per_m2": -1.65, "interface_energy_with_no_reservoir_J_per_m2": -1.58, "values_are": "means over the cells", "cells_without_a_result": 0, "barrier_standard_error_eV": 0.27, "barrier_standard_error_is": "from the 0.27 eV by which such a contact's cells usually scatter", "chemical_potentials_against_the_elements_eV": {"Ga": -2.61, "O": -1.74, "W": -0.16, "N": -0.16}, "cells": [{"contact_face": "(10-10)", "contact_strains_percent": [5.0, 1.9], "area_angstrom2": 35.3, "formula": "Ga32N24O48W22", "electron_barrier_eV": -0.01, "hole_barrier_eV": 4.19, "interface_energy_J_per_m2": -1.65, "k_mesh": [6, 4, 1], "largest_force_eV_per_angstrom": 0.12, "relaxation_settled": true, "thickest_mixed_layer_angstrom": 0.0, "contact_atoms": 46, "contact_atoms_over_3.6_angstrom_from_the_semiconductors": 32, "structure_from_the_learned_potential": {"lattice_angstrom": [[0.0, 5.808, 0.0], [-6.077, 0.0, 0.0], [-1.258, -0.076, 38.196]], "species": ["N", "N", "N", "W", "W", "W", "W", "N", "W", "W", "W", "N", "N", "N", "N", "O", "O", "O", "Ga", "Ga", "O", "Ga", "Ga", "O", "O", "O", "O", "Ga", "Ga", "Ga", "Ga", "O", "O", "O", "O", "O", "O", "O", "O", "Ga", "Ga", "Ga", "Ga", "O", "O", "O", "O", "Ga", "Ga", "Ga", "Ga", "O", "O", "O", "O", "O", "O", "O", "O", "Ga", "Ga", "Ga", "Ga", "O", "O", "O", "O", "Ga", "Ga", "Ga", "Ga", "O", "O", "O", "O", "O", "O", "O", "O", "Ga", "Ga", "Ga", "Ga", "O", "O", "O", "O", "Ga", "Ga", "Ga", "O", "Ga", "O", "O", "O", "N", "N", "N", "N", "W", "W", "W", "W", "W", "W", "W", "N", "N", "N", "N", "W", "W", "W", "W", "N", "N", "N", "N", "W", "W", "W", "W", "N", "N", "N", "N"], "cartesian_positions_angstrom": [[-1.511, 4.431, -15.994], [-1.51, 1.528, -15.955], [-4.549, 4.408, -15.306], [-0.083, 0.052, -15.186], [-2.939, 0.049, -15.176], [-0.159, 3.042, -15.121], [-2.863, 3.04, -15.117], [-4.55, 1.568, -15.14], [-1.51, 1.429, -13.238], [-1.515, 4.491, -13.145], [-4.569, 1.204, -13.145], [-2.998, 2.887, -13.01], [-0.028, 2.89, -13.007], [-3.065, -0.017, -12.979], [-6.042, 5.772, -12.972], [-1.516, 1.636, -11.068], [-4.56, 1.566, -11.042], [-1.518, 4.286, -11.006], [-3.079, 2.986, -10.878], [-6.036, 2.989, -10.87], [-4.556, 4.194, -10.859], [-1.517, 0.086, -10.002], [-4.555, -0.008, -9.994], [-3.028, 0.078, -9.006], [-0.006, 0.077, -9.006], [-3.023, 2.875, -8.958], [-0.015, 2.876, -8.954], [-4.556, 2.916, -7.898], [-1.52, 2.92, -7.868], [-3.038, 5.748, -7.034], [0.0, 5.747, -7.034], [-4.556, 4.539, -7.06], [-1.518, 4.538, -7.03], [-4.556, 1.343, -6.915], [-1.519, 1.339, -6.904], [-3.041, 0.148, -5.076], [0.004, 0.148, -5.077], [-3.038, 2.77, -4.931], [0.0, 2.77, -4.931], [-1.519, 1.561, -4.864], [-4.557, 1.561, -4.864], [-3.038, 4.38, -4.054], [0.0, 4.38, -4.054], [-1.519, 4.423, -3.02], [-4.557, 4.423, -3.02], [-1.519, 1.426, -2.931], [-4.557, 1.426, -2.931], [0.0, 1.469, -1.897], [-3.038, 1.469, -1.897], [-1.519, 4.288, -1.087], [-4.557, 4.288, -1.087], [0.0, 3.079, -1.02], [-3.038, 3.079, -1.02], [0.0, 5.69, -0.913], [-3.038, 5.69, -0.913], [-1.519, 4.504, 0.913], [-4.557, 4.504, 0.913], [-1.519, 1.308, 1.02], [-4.557, 1.308, 1.02], [0.0, 0.099, 1.087], [-3.038, 0.099, 1.087], [-1.519, 2.918, 1.897], [-4.557, 2.918, 1.897], [0.0, 2.961, 2.931], [-3.038, 2.961, 2.931], [0.0, 5.772, 3.02], [-3.038, 5.772, 3.02], [-4.557, 0.006, 4.054], [-1.519, 0.006, 4.054], [0.0, 2.826, 4.864], [-3.038, 2.826, 4.864], [-4.557, 1.616, 4.931], [-1.519, 1.616, 4.931], [-4.554, 4.234, 5.074], [-1.522, 4.234, 5.072], [-0.002, 3.049, 6.907], [-3.035, 3.047, 6.92], [-0.001, 5.651, 7.005], [-3.037, 5.661, 7.019], [-4.555, 4.451, 7.033], [-1.523, 4.45, 7.032], [-0.003, 1.459, 7.845], [-3.032, 1.464, 7.876], [-4.572, 1.462, 8.923], [-1.503, 1.46, 8.941], [-4.559, 4.349, 9.008], [-1.518, 4.354, 9.011], [0.0, 4.417, 10.002], [-3.039, 4.33, 10.025], [-4.53, 1.529, 10.823], [-3.039, 2.722, 10.892], [-1.546, 1.524, 10.854], [0.002, 2.823, 11.031], [-6.062, 0.171, 11.031], [-3.052, 0.105, 11.042], [-1.479, 1.401, 12.973], [-4.591, 1.443, 12.973], [-1.546, 4.363, 13.034], [-4.504, 4.307, 13.04], [-3.079, 5.749, 13.177], [0.018, 2.986, 13.198], [-6.046, 5.717, 13.246], [-1.491, 1.447, 15.041], [-4.482, 1.455, 15.044], [-1.517, 4.341, 15.093], [-4.463, 4.317, 15.119], [-3.029, 2.874, 15.177], [-1.141, 5.819, 16.398], [-4.511, 5.827, 16.397], [-0.917, 2.873, 16.425], [-2.643, 2.901, 17.533], [-5.587, 2.913, 17.831], [-2.801, 5.803, 17.64], [-5.846, 5.8, 17.876], [-4.127, 4.317, 18.503], [-1.432, 4.377, 18.542], [-4.119, 1.502, 18.494], [-1.463, 1.415, 18.551], [-2.785, 1.469, 20.157], [-5.811, 1.464, 20.086], [-2.778, 4.334, 20.138], [-5.812, 4.337, 20.143], [-4.367, 2.895, 20.846], [-1.178, 2.893, 20.837], [-4.374, 5.821, 20.834], [-1.18, 5.816, 20.84]]}, "structure_relaxed_in_r2scan": {"lattice_angstrom": [[0.0, 5.808, 0.0], [-6.077, 0.0, 0.0], [-1.677, 0.035, 38.175]], "species": ["N", "N", "N", "W", "W", "W", "W", "N", "W", "W", "W", "N", "N", "N", "N", "O", "O", "O", "Ga", "Ga", "O", "Ga", "Ga", "O", "O", "O", "O", "Ga", "Ga", "Ga", "Ga", "O", "O", "O", "O", "O", "O", "O", "O", "Ga", "Ga", "Ga", "Ga", "O", "O", "O", "O", "Ga", "Ga", "Ga", "Ga", "O", "O", "O", "O", "O", "O", "O", "O", "Ga", "Ga", "Ga", "Ga", "O", "O", "O", "O", "Ga", "Ga", "Ga", "Ga", "O", "O", "O", "O", "O", "O", "O", "O", "Ga", "Ga", "Ga", "Ga", "O", "O", "O", "O", "Ga", "Ga", "Ga", "O", "Ga", "O", "O", "O", "N", "N", "N", "N", "W", "W", "W", "W", "W", "W", "W", "N", "N", "N", "N", "W", "W", "W", "W", "N", "N", "N", "N", "W", "W", "W", "W", "N", "N", "N", "N"], "cartesian_positions_angstrom": [[-1.407, 4.328, -15.942], [-1.409, 1.446, -15.936], [-4.443, 4.333, -15.132], [0.068, -0.053, -15.173], [-2.784, -0.049, -15.148], [0.084, 2.918, -15.144], [-2.772, 2.948, -15.109], [-4.406, 1.426, -15.127], [-1.416, 1.404, -13.239], [-1.514, 4.479, -13.149], [-4.748, 1.358, -13.153], [-2.935, 2.84, -12.966], [-0.028, 2.92, -12.837], [-3.026, 0.067, -13.061], [-6.023, 5.692, -12.947], [-1.515, 1.615, -11.024], [-4.556, 1.563, -10.994], [-1.551, 4.302, -10.961], [-3.077, 2.965, -10.91], [-6.042, 3.024, -10.837], [-4.535, 4.188, -10.778], [-1.525, 0.088, -9.98], [-4.546, 0.004, -9.98], [-3.028, 0.073, -8.952], [-0.005, 0.059, -8.968], [-3.018, 2.875, -8.925], [-0.02, 2.883, -8.906], [-4.549, 2.92, -7.898], [-1.527, 2.919, -7.85], [-3.04, 5.741, -7.027], [0.002, 5.739, -7.034], [-4.556, 4.524, -6.998], [-1.521, 4.528, -6.967], [-4.558, 1.345, -6.874], [-1.516, 1.335, -6.858], [-3.044, 0.159, -5.037], [0.003, 0.158, -5.04], [-3.038, 2.77, -4.931], [0.0, 2.77, -4.931], [-1.519, 1.561, -4.864], [-4.557, 1.561, -4.864], [-3.038, 4.38, -4.054], [0.0, 4.38, -4.054], [-1.519, 4.423, -3.02], [-4.557, 4.423, -3.02], [-1.519, 1.426, -2.931], [-4.557, 1.426, -2.931], [0.0, 1.469, -1.897], [-3.038, 1.469, -1.897], [-1.519, 4.288, -1.087], [-4.557, 4.288, -1.087], [0.0, 3.079, -1.02], [-3.038, 3.079, -1.02], [0.0, 5.69, -0.913], [-3.038, 5.69, -0.913], [-1.519, 4.504, 0.913], [-4.557, 4.504, 0.913], [-1.519, 1.308, 1.02], [-4.557, 1.308, 1.02], [0.0, 0.099, 1.087], [-3.038, 0.099, 1.087], [-1.519, 2.918, 1.897], [-4.557, 2.918, 1.897], [0.0, 2.961, 2.931], [-3.038, 2.961, 2.931], [0.0, 5.772, 3.02], [-3.038, 5.772, 3.02], [-4.557, 0.006, 4.054], [-1.519, 0.006, 4.054], [0.0, 2.826, 4.864], [-3.038, 2.826, 4.864], [-4.557, 1.616, 4.931], [-1.519, 1.616, 4.931], [-4.553, 4.225, 5.033], [-1.522, 4.226, 5.034], [0.003, 3.048, 6.865], [-3.04, 3.047, 6.882], [0.001, 5.663, 6.944], [-3.038, 5.672, 6.969], [-4.554, 4.458, 7.025], [-1.521, 4.459, 7.024], [0.006, 1.457, 7.84], [-3.037, 1.464, 7.884], [-4.572, 1.46, 8.909], [-1.497, 1.464, 8.898], [-4.558, 4.356, 8.961], [-1.513, 4.354, 8.956], [0.002, 4.418, 9.972], [-3.035, 4.331, 9.989], [-4.522, 1.518, 10.867], [-3.032, 2.716, 10.815], [-1.537, 1.532, 10.852], [-0.001, 2.841, 10.985], [-6.086, 0.166, 10.975], [-3.01, 0.106, 10.963], [-1.439, 1.404, 12.925], [-4.635, 1.388, 12.88], [-1.59, 4.306, 13.027], [-4.502, 4.38, 12.972], [-2.96, 5.716, 13.138], [0.012, 3.03, 13.182], [-6.108, 5.687, 13.24], [-1.501, 1.483, 15.008], [-4.458, 1.503, 14.89], [-1.529, 4.317, 15.115], [-4.411, 4.336, 15.014], [-3.043, 2.868, 14.809], [-1.376, 5.854, 16.441], [-4.305, 5.881, 16.273], [-1.293, 2.858, 16.531], [-2.948, 2.919, 17.744], [-5.654, 2.922, 17.47], [-2.941, 5.826, 17.766], [-5.807, 5.844, 17.522], [-4.423, 4.369, 18.447], [-1.851, 4.37, 18.697], [-4.401, 1.487, 18.439], [-1.852, 1.454, 18.717], [-3.17, 1.466, 20.214], [-6.154, 1.476, 19.864], [-3.178, 4.368, 20.191], [-6.162, 4.361, 19.867], [-4.772, 2.924, 20.754], [-1.474, 2.924, 20.81], [-4.774, 5.819, 20.736], [-1.468, 5.822, 20.791]]}}], "notes_on_the_results": {"notes": ["at electron barriers under 0.31 eV the Fermi level is inside r²SCAN's own conduction band, whose electrons may hold the barrier up", "a negative interface energy may mean that the two crystals gain by reacting, or may come from where a free chemical potential was put in its range. The barrier is that of the arrangements found, and another search could give a different one", "the search could add or remove atoms at the chemical potentials given, as if from a reservoir, and the interface energy includes what that gained; had the two crystals been their only source, with pure elements left over, the same cells would give −1.58 J/m², or less if those elements reacted in turn", "the valence edge is the highest level on the k-mesh, without spin–orbit coupling, so the gap and the hole barrier may be a little over this method's converged values"]}, "run_times": ["structure search with the learned potential PET-MAD, 5 runs (124 to 264 atoms): 615 to 1,304 s each on 16 vCPUs (AMD EPYC).", "r²SCAN relaxation (126 atoms): 263 s on 16 vCPUs (AMD EPYC).", "r²SCAN single point (126 atoms): 444 s on 16 vCPUs (AMD EPYC)."]}